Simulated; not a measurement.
{"subject": "Diffusion of one Mg adatom on Ru(0001)", "series": ["Adatoms on Ru(0001), in which the adatom changes", "Mg adatoms on metals' close-packed faces, in which the substrate's metal changes"], "substrate": "The cell has Ru₆₄ and one adatom, in 10.79 × 10.79 Å at 60°, and is 21.9 Å high. It was cut from the hcp crystal (a = 2.697 Å in r²SCAN+rVV10, and r²SCAN+rVV10's c/a of 1.577), with close-packed rows along x, and its lowest 32 atoms are held. The clean slab was relaxed in each semilocal method, also from one random shake, which found nothing lower by over 0.02 eV. No other reconstruction was tried, whatever the real face does.", "method": {"r²SCAN+rVV10": "Plane-wave PAW in the DFT code, with a cutoff of 450 eV (the middle of a smooth one), 3 × 3 k-points centred on Γ, Gaussian smearing of 0.15 eV extrapolated to zero, and a dipole correction. Sites and saddles were run without spin, unless a test of each found a lower magnetic state. Each site and saddle is converged to 0.03 eV/Å on DFT's own forces, and each saddle's DFT curvature along its path is negative or nearly zero, unless a doubt says otherwise. Forces had an SCF tolerance of 1e-6 eV an atom, which is looser than the default. Each energy had the default, and the program's search for lower electronic states.", "PBEsol": "Converged in the same way at its own lattice constant (-0.2%), with a cutoff of 420 eV. Its points began at r²SCAN+rVV10's, and it had no search of its own for other sites or paths.", "RPBE": "Converged in the same way at its own lattice constant (+1.4%), with a cutoff of 420 eV. Its points began at r²SCAN+rVV10's, and it had no search of its own for other sites or paths.", "search": "The learned potential PET-MAD-S v1.6.0 and then PET-OMAD-S v1.0.0, corrected to this case's 13 r²SCAN+rVV10 points, proposed the structures. From 6 unlike places it found 2 sites and traced 1 path between sites, and 5 exchanges with one surface atom, of which DFT followed the lowest if it came within about 0.6 eV of the hops. Every energy here is DFT's, but which sites a saddle joins, and the stability of each point in other directions, rest on that corrected potential. An exchange that DFT didn't follow can still end far below the adatom's lowest site.", "left_out": "The energies have no zero-point or thermal part, and no spin–orbit coupling. The cell is neutral, and the surface has no defects but those named."}, "known_errors": ["Against 87 measured barriers on flat faces, mostly of metals, r²SCAN+rVV10's median error is 26% (0.08 eV), more often too high than too low, which misses our mark of 20%. Between cases that share an adatom or a substrate and differ by over 0.1 eV, it has the right order in 169 of 186 pairs, with a mean error of 47% of the mean difference. The measurements have errors too, and those of different laboratories sometimes differ severalfold. On the 67 that all three have, the median errors are 25% in r²SCAN+rVV10, 26% in PBEsol and 19% in RPBE.", "Against 26 measured adsorption energies of metal atoms, nearly all on metals, r²SCAN+rVV10's median error is 26% (0.53 eV; always guessing the measured median gives 15%), and it binds too strongly in 21. That misses our mark of 10%.", "A harder search from other starts, begun on another potential, was made for 24 random cases of this sort. It changed none of 31 barriers by over 0.03 eV, and 2 more had a value in only one of the searches. Rearranged structures are only met by chance, and it met one over 0.1 eV below the usual search's lowest in 1 of those cases. In one its lowest site was 1.6 eV (20%) higher.", "In 15 random cases on flat metals, two more layers with a finer k-mesh and more vacuum changed barriers by a mean of 0.01 eV (2% of their mean size) and at most 0.03 eV, and adsorption energies by a mean of 0.04 eV (1% or less of their mean size) and at most 0.14 eV. In 1 case the larger cell gave no barrier. In one more the two cells' lowest sites were unlike structures, 2.8 eV apart.", "In 11 random cases on flat metals, a wider cell changed barriers by a mean of 0.01 eV (3% of their mean size) and at most 0.07 eV, and adsorption energies by a mean of 0.04 eV (1% of their mean size) and at most 0.11 eV. In one more the two cells' lowest sites were unlike structures, 1.1 eV apart."], "meanings": "An adsorption energy is from the clean slab and the free atom, and is negative where the atom binds. A barrier for hopping is the highest saddle on the lowest route that was found from the adatom's lowest site to a copy of it, less that site's energy. A structure counts as rearranged, and not as a site, if an atom of the slab has left its place, or if the adatom lies over 2 Å below where it would touch the slab from above (by covalent radii).", "doubts": ["Some of these results are doubtful; see the notes after them."], "energies_eV": {"barrier for hopping, in the easiest direction": {"r²SCAN+rVV10": 0.064, "PBEsol": 0.062, "RPBE": 0.057}, "adsorption energy": {"r²SCAN+rVV10": -2.703, "PBEsol": -2.605, "RPBE": -1.978}}, "agreement_between_methods": ["The barrier for hopping spans 0.007 eV among these 3 methods, or 11% of their mean size.", "The adsorption energy spans 0.725 eV among these 3 methods, or 30% of their mean size.", "They agree on the sign of each energy that more than one of them gives."], "rates_per_second": {"about": "At 25, 100, 250 and 400 °C, for crossing one copy of that saddle from the site that its barrier counts from, by transition-state theory with no tunnelling or recrossing. Every method takes r²SCAN+rVV10's prefactors, which treat the adatom alone, on a held slab, as a quantum harmonic oscillator. The prefactors haven't been checked against measurements, and an error of 0.1 eV in a barrier changes a rate 49-fold at 25 °C and 5.6-fold at 400 °C.", "hopping, in the easiest direction": {"prefactor": "2.3e12, 2.3e12, 2.3e12, 2.3e12 (from vibrations of 3.2, 3.2 and 8.2 THz at the site, and 4.3 and 8.3 THz across the saddle)", "note": "The barrier is under 3 kT from 25 °C in r²SCAN+rVV10, PBEsol and RPBE. The motion is then no longer by separate hops, and the rate is only a scale.", "r²SCAN+rVV10": "1.9e11, 3.2e11, 5.6e11, 7.7e11", "PBEsol": "2.1e11, 3.4e11, 5.8e11, 7.9e11", "RPBE": "2.5e11, 3.9e11, 6.5e11, 8.6e11", "fastest_over_slowest": "1.3, 1.2, 1.2, 1.1"}}, "routes_in_r²SCAN+rVV10": {"barrier for hopping, in the easiest direction": "Routes of this height span the whole plane. On the corrected potential one of them has 2 moves, of 1.5 and 1.6 Å, and advances by (2.7, 0.0) Å."}, "sites_and_saddles_in_r²SCAN+rVV10": {"lowest site": {"place": "an hcp hollow (above an atom of the second layer)", "nearest_neighbours_A": "1 Ru at 2.66, 2 Ru at 2.67", "height_over_the_clean_slab's_outermost_atom_A": 2.12, "most_displaced_atom_of_the_slab": "Ru, by 0.06 Å", "adatom's_Bader_charge_e": 1.23, "adatom's_Hirshfeld_moment_muB": 0.0, "change_in_the_work_function_eV": -0.9, "atoms_around_the_adatom_A": "Mg 0.00 0.00 0.00; Ru 0.00 1.62 -2.12; Ru 1.40 -0.81 -2.12; Ru -1.40 -0.81 -2.12; Ru 2.69 1.55 -2.11; Ru -2.69 1.55 -2.11; Ru 0.00 -3.11 -2.11; Ru 0.00 0.00 -4.17"}, "saddle of the hop": {"energy_over_the_lowest_site_eV": 0.064, "place": "a bridge", "nearest_neighbours_A": "2 Ru at 2.59", "height_over_the_clean_slab's_outermost_atom_A": 2.15, "most_displaced_atom_of_the_slab": "Ru, by 0.07 Å", "adatom's_Bader_charge_e": 1.21, "adatom's_Hirshfeld_moment_muB": 0.0, "change_in_the_work_function_eV": -0.94, "adatom's_rough_share_of_the_motion_along_the_path": 0.99, "atoms_around_the_adatom_A": "Mg 0.00 0.00 0.00; Ru 0.67 -1.26 -2.16; Ru -0.75 1.20 -2.16; Ru 1.98 1.14 -2.13; Ru -2.06 -1.19 -2.13; Ru 3.32 -1.19 -2.15; Ru 0.63 3.47 -2.15; Ru -3.41 1.14 -2.15; Ru -0.72 -3.53 -2.15"}, "other site 1": {"energy_over_the_lowest_site_eV": 0.018, "place": "an fcc hollow (above no atom of the second layer)", "nearest_neighbours_A": "3 Ru at 2.67", "height_over_the_clean_slab's_outermost_atom_A": 2.13, "most_displaced_atom_of_the_slab": "Ru, by 0.05 Å", "adatom's_Bader_charge_e": 1.22, "adatom's_Hirshfeld_moment_muB": 0.0, "change_in_the_work_function_eV": -0.93, "atoms_around_the_adatom_A": "Mg 0.00 0.00 0.00; Ru 0.00 -1.61 -2.13; Ru 1.39 0.81 -2.13; Ru -1.40 0.81 -2.13; Ru 2.68 -1.54 -2.12; Ru -2.69 -1.54 -2.12; Ru 0.00 3.11 -2.12"}}, "clean_surface": {"work_function_eV": {"r²SCAN+rVV10": 5.15, "PBEsol": 5.18, "RPBE": 4.85}, "top_layer's_d_band_centre_from_the_Fermi_level_eV": {"r²SCAN+rVV10": {"Ru": -1.57}}}, "free_atom": {"moment_muB": {"r²SCAN+rVV10": 0.0, "PBEsol": 0.0, "RPBE": 0.0}}, "notes_on_the_results": {"doubts": ["For the saddle of the hop and other site 1, the program warned in r²SCAN+rVV10 that it couldn't rule out a lower magnetic state."]}, "run_times": ["r²SCAN+rVV10 relaxation of a bulk metal in the DFT code (2 atoms): 12 s on 8 vCPUs (AMD EPYC).", "r²SCAN+rVV10 relaxation of a clean slab (64 atoms): 898 s on 16 vCPUs (AMD EPYC).", "search for sites and paths on the learned potential PET-MAD-S v1.6.0 (65 atoms): 100 s on 8 vCPUs (Intel Xeon).", "r²SCAN+rVV10 single points that steer the search in the DFT code, 2 runs (65 atoms): 86 to 361 s each on 16 vCPUs (Intel Xeon).", "search for sites and paths on the learned potential PET-OMAD-S v1.0.0, corrected to the DFT points so far, 2 runs (65 atoms): 96 to 270 s each on 8 vCPUs (AMD EPYC).", "r²SCAN+rVV10 points that settle a minimum, and its search for lower states, in the DFT code, 2 runs (65 atoms): 1,536 to 1,618 s each on 16 vCPUs (Intel Xeon, Intel Xeon 6975P-C).", "r²SCAN+rVV10 points that settle a saddle, and its search for lower states, in the DFT code (65 atoms): 1,810 s on 16 vCPUs (AMD EPYC 9755).", "r²SCAN+rVV10 single point of a clean slab, with the search for lower states, in the DFT code (64 atoms): 752 s on 16 vCPUs (AMD EPYC).", "r²SCAN+rVV10 states of a free atom in the DFT code (1 atoms): 36 s on 8 vCPUs (AMD EPYC).", "r²SCAN+rVV10 single points for the adatom's vibrations in the DFT code, 2 runs (65 atoms): 431 to 472 s each on 16 vCPUs (AMD EPYC 9755, Intel Xeon Platinum 8375C).", "PBEsol relaxation of a bulk metal in the DFT code (2 atoms): 8 s on 8 vCPUs (AMD EPYC).", "PBEsol relaxation of a clean slab, 2 runs (64 atoms): 13 to 207 s each on 16 vCPUs (AMD EPYC).", "PBEsol single point of a clean slab, with the search for lower states, in the DFT code (64 atoms): 151 s on 16 vCPUs (AMD EPYC).", "PBEsol states of a free atom in the DFT code (1 atoms): 6 s on 8 vCPUs (AMD EPYC).", "PBEsol points that settle a minimum, and its search for lower states, in the DFT code, 2 runs (65 atoms): 307 to 591 s each on 16 vCPUs (AMD EPYC, Intel Xeon).", "PBEsol points that settle a saddle, and its search for lower states, in the DFT code (65 atoms): 363 s on 16 vCPUs (Intel Xeon).", "RPBE relaxation of a bulk metal in the DFT code (2 atoms): 8 s on 8 vCPUs (AMD EPYC).", "RPBE relaxation of a clean slab, 2 runs (64 atoms): 14 to 187 s each on 16 vCPUs (AMD EPYC).", "RPBE single point of a clean slab, with the search for lower states, in the DFT code (64 atoms): 196 s on 16 vCPUs (AMD EPYC).", "RPBE states of a free atom in the DFT code (1 atoms): 7 s on 8 vCPUs (AMD EPYC).", "RPBE points that settle a minimum, and its search for lower states, in the DFT code, 2 runs (65 atoms): 254 to 275 s each on 16 vCPUs (AMD EPYC).", "RPBE points that settle a saddle, and its search for lower states, in the DFT code (65 atoms): 246 s on 16 vCPUs (AMD EPYC)."]}